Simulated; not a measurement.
{"formula": "Na4PbSi2Se6", "space_group": "C2", "property": "refractive index and optical absorption", "method": {"name": "r²SCAN+rVV10 by independent particles, moved to HSE06's gap, without excitons, local fields, phonons or spin–orbit coupling", "program": "dft", "known_error": "In our tests on 54 crystals with direct gaps over 1.2 eV, it missed the refractive index measured below the gap by 3% on average, while Abbe numbers were about a quarter too high, and absorption near the edge was often only half the measured."}, "notes": ["If p, d or f levels of Pb form a band edge, spin–orbit coupling mixes them, which can shrink the spread between polarisations.", "The onsets share the error of HSE06's gap. In our tests on 56 compounds of Tl, Pb or Bi, HSE06 without spin–orbit coupling missed the measured gap by 0.5 eV on average, and was usually too wide.", "Coordinates of k are in the reciprocal axes of the conventional cell.", "The remaining notes are on the crystal's structure and ground state.", "The gap in r²SCAN+rVV10 is typically 20 to 30% too narrow, by our tests.", "With spin–orbit coupling a gap in r²SCAN+rVV10 is usually too narrow, so it needn't be nearer the real one than the gap without."], "caution": "Some of these results are doubtful; see the notes after them.", "values": {"refractive_index_at_long_wavelengths": 2.44, "electronic_permittivity": 5.93, "refractive_index_at_589_nm": 2.62, "refractive_index_at_589_nm_by_polarisation": {"perpendicular to the ab plane": 2.51, "along b": 2.67, "along a": 2.68}, "birefringence_at_long_wavelengths": 0.14, "birefringence_at_589_nm": 0.165, "abbe_number": 9.5, "onset_of_direct_absorption_at_1_per_μm_eV": 2.97, "onset_above_band_gap_eV": 0.25, "onset_of_direct_absorption_at_10_per_μm_eV": 3.38, "direct_absorption_at_589_nm_per_μm": 0, "efficiency_of_an_ideal_solar_cell_0.5_μm_thick_by_direct_absorption_percent": 4.9}, "structure": {"cell": {"a": 7.034, "b": 12.147, "c": 7.873, "beta": 107.39}, "sites": [["Na", "2a", 0, 0, 0], ["Na", "2a", 0, 0.3206, 0], ["Na", "2a", 0, 0.6498, 0], ["Na", "2b", 0, 0.4893, 0.5], ["Pb", "2b", 0, 0.1585, 0.5], ["Si", "4c", 0.0503, 0.8239, 0.6551], ["Se", "4c", 0.2263, 0.8261, 0.2512], ["Se", "4c", 0.2326, 0.6673, 0.747], ["Se", "4c", 0.2408, 0.9771, 0.7492]], "relaxed_in": "r²SCAN+rVV10", "starting_structure": "a calculated one from the Materials Project"}, "ground_state": {"method": "r²SCAN+rVV10", "program": "dft", "energy_above_hull_meV_per_atom": 0, "magnetic_order": "none"}, "notes_on_the_results": {"notes": ["Every transition is moved up by 0.34 eV, which makes the least direct gap 2.81 eV, as in HSE06. The band gap in HSE06 is 2.72 eV, and without phonons nothing is absorbed between the two.", "The transition across r²SCAN+rVV10's least direct gap, at the zone-boundary point k = (0, 0, 0.5), is allowed: its Kane energy 2|p|²/m is 1.29 eV, as a mean over polarisations.", "Some polarisation reaches 1 per μm at 2.83 eV, and at 3.29 eV all of them do, a spread of 0.46 eV. The first polarisation lies nearly perpendicular to the ab plane and the last along b, 90° apart.", "Up to 10 eV, the mean ε₂, smoothed by 0.1 eV, has peaks of 9.0 at 4.2 eV, 9.2 at 5.4 eV and 7.6 at 7.8 eV.", "Sunlight (AM1.5G) offers 3.8 mA/cm² above the band gap of 2.72 eV, of which a film 500 nm thick on a mirror, with no reflection at its front, absorbs 2.2 by direct transitions. With only the radiative loss of a perfect absorber with that gap, a film's efficiency would be 4.9%.", "Spin–orbit coupling, which is left out, narrows the least direct gap by 0.25 eV, and may move the onsets by as much. The Abbe number would be lower, with the edge so near to blue light. A solar cell's efficiency could be far from this one."]}, "run_times": {"this_property": ["HSE06 single point with band energies (13 atoms, 30 k-points, bands at 6 k-points): 24 s on 16 vCPUs (AMD EPYC).", "r²SCAN+rVV10 single point with independent-particle optics (13 atoms, 63 k-points, 136 bands, k·p interpolation between the k-points): 53 s on 4 vCPUs (AMD EPYC).", "r²SCAN+rVV10 single point with independent-particle optics (13 atoms, 63 k-points, 1 k-point for the optics, 23 empty bands): 35 s on 4 vCPUs (AMD EPYC).", "Together these used 12 vCPU-minutes."]}}